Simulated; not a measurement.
{"formula": "Sr2Pb2Cu3CmO8", "space_group": "P2/m", "property": "effective masses", "method": {"name": "r²SCAN without spin–orbit coupling or phonons, as the bare bands' conductivity masses, averaged over each edge's carriers at 300 K", "program": "The DFT code and BoltzTraP2 26.3.1", "known_error": "We have no test on magnets or on f bands, whose masses depend strongly on the functional."}, "notes": ["A carrier's mass is the harmonic mean over directions.", "The distance to the next band is the least at one k-point, among the states within 0.1 eV of the edge.", "The moments are held in their order, which a real crystal may have lost at 300 K. Another order, even of nearly the same energy, can halve or double a heavy mass.", "Values are capped at 50 mₑ. A heavier mass is only rough, and the interpolation's noise can make it far too light.", "In reality an actinide's 5f bands are much changed by spin–orbit coupling and by correlation, which are left out, so the figures for any edge that is made of them are only a rough guide.", "The remaining notes are on the crystal's structure and ground state.", "Nearly all the compounds of Cm from which the hull is built are copies of like elements' compounds, so a missing competing phase is likelier than usual.", "r²SCAN binds monovalent Cu in oxides too weakly against divalent Cu and the metal, by about 0.1 eV for each Cu atom in our test against measurement. So it makes Cu₂O unstable against CuO and Cu, though the real one is stable.", "The ground state's band edges weren't searched for again with spin–orbit coupling, so its gap with that may be too wide. The ground state's two gaps alone don't show whether spin–orbit coupling has inverted the bands.", "With spin–orbit coupling a gap in r²SCAN is usually too narrow, unless the bands are inverted, so it needn't be nearer the real one than the gap without.", "r²SCAN can choose the wrong magnetic order, or give one to a crystal that really has none."], "caution": "Some of these results are doubtful; see the notes after them.", "values": {"electron_mass_mₑ": 0.98, "electron_masses_by_direction_mₑ": {"along b": 0.71, "along a": 0.77, "along c": 2.9}, "electron_density_of_states_mass_mₑ": 1.5, "effective_density_of_conduction_states_at_300_K_per_cm3": 4.5e+19, "distance_to_the_next_conduction_band_of_its_spin_eV": 0.0, "hole_mass_mₑ": 0.95, "hole_masses_by_direction_mₑ": {"along b": 0.62, "along a": 0.64, "along c": "over 50"}, "hole_density_of_states_mass_mₑ": 2.5, "effective_density_of_valence_states_at_300_K_per_cm3": 9.8e+19, "distance_to_the_next_valence_band_of_its_spin_eV": 0.02}, "structure": {"cell": {"a": 3.856, "b": 3.828, "c": 15.812, "beta": 90.79}, "sites": [["Sr", "2m", 0.0142, 0, 0.7226], ["Pb", "2n", 0.4949, 0.5, 0.8889], ["Cu", "1a", 0, 0, 0], ["Cu", "2n", 0.4936, 0.5, 0.3917], ["Cm", "1c", 0, 0, 0.5], ["O", "2m", 0.095, 0, 0.8858], ["O", "2m", 0.4945, 0, 0.4029], ["O", "2n", 0.0057, 0.5, 0.5978], ["O", "2n", 0.4842, 0.5, 0.2474]], "relaxed_in": "r²SCAN", "starting_structure": "a guess, made by putting other elements into another crystal's structure, with its cell estimated from like compounds, by learned potentials and a fit to DFT's volumes"}, "ground_state": {"method": "r²SCAN", "program": "dft", "energy_above_hull_meV_per_atom": 12, "magnetic_order": "antiferromagnetic"}, "notes_on_the_results": {"notes": ["Two bands of one spin meet at the conduction bottom, to within 5 meV.", "Holes: 0.62 mₑ along b, 0.64 along a and over 920 along c, with a harmonic mean of 0.95. Their density-of-states mass, with all bands and valleys, is 2.48 mₑ. At the edge's own wavevector, the next band of its spin lies 0.05 eV lower. Among the states within 0.1 eV of the edge, that vertical distance falls to about 0.02 eV.", "The gap of these bands, 0.43 eV, is well under HSE06's, 2.15, so their edges may be other states than the real ones, or have other shapes.", "The magnetic cell is twice as large as the crystal's primitive cell. That folds the bands, so the next band can be the same one, brought from another wavevector.", "The remaining notes are on the crystal's structure and ground state.", "The crystal's relaxation began in space group P-1 with 16 atoms in the primitive cell, and ended within 0.03 Å of the higher symmetry of space group P2/m.", "Without a U, the gap in r²SCAN of a compound with moments on an open d shell can be several times too narrow."]}, "run_times": {"this_property": ["r²SCAN single point with band energies, 9 runs (32 atoms, 100 k-points, spin-polarised): from 3.4 min (bands at 1 k-point) to 27 min (bands at 268 k-points) on 16 vCPUs (Intel Xeon), summing to 2.0 h.", "BoltzTraP2, band interpolation and Boltzmann transport (32 atoms, 14 bands, 623 irreducible k-points): 39 s on 4 vCPUs (AMD EPYC).", "Together these used 32 vCPU-hours."]}}